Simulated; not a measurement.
{"formula": "Mg2OSe", "space_group": "Pmmn", "property": "point defect", "of": {"defect": "F on O's site"}, "method": {"name": "r²SCAN supercell at one k-point, searched from several starting structures in PBEsol, relaxed in VASP, given its energies by single points in our DFT code, corrected for its size, and set against HSE06's band edges", "program": "VASP 6.6.1 for the supercells' structures, with our DFT code for their energies, our DFT code for the band edges and the permittivity, and pydefect 0.10.1 for the correction", "known_error": "Twenty donors' levels were 0.15 eV from measured ones on average, but the seven deeper than 0.1 eV were 0.4 off and the worst 1.4; formation energies were 0.5 eV off for Schottky and Frenkel pairs, nearly all in halides, and a like calculation of neutral oxygen vacancies was 0.8 eV off. All those tests but the oxygen vacancies' had VASP's energies for the supercells, and not our DFT code's. The cells weren't relaxed again in our DFT code, which would usually change the energies only slightly."}, "notes": ["Charges from +1 to −1 were calculated, in a supercell of 64 atoms whose images lie 10.9 Å apart. There, at one mean-value k-point, away from Γ, VASP relaxed twelve defect structures with PBEsol, and then, with r²SCAN, the best at each charge that the defect held. A relaxation stops, often at its first step in the second functional, once it is predicted to gain under 4 meV more in the first or 8 meV in the second, and that gain is counted. One that runs out of steps may have up to 50 meV left. The size correction (after Kumagai and Oba) uses a static permittivity of 12.6 to 15.2 by axis.", "Aligned by the mean electrostatic potential, HSE06's valence-band top lies 0.36 eV below r²SCAN's, and its conduction-band bottom 0.12 eV below r²SCAN's, whose gap is 3.33 eV with the supercell's settings. Unless it is said below, a deep level stays put while those edges move, so its depth changes by that edge's shift.", "The remaining notes are on the crystal's structure and ground state.", "The gap in r²SCAN is typically 20 to 30% too narrow, by our tests."], "caution": "Some of these results are doubtful; see the notes after them.", "structure": {"origin_choice": 2, "cell": {"a": 3.684, "b": 4.047, "c": 8.092}, "sites": [["Mg", "2a", 0.25, 0.25, 0.1697], ["Mg", "2b", 0.25, 0.75, 0.4538], ["O", "2a", 0.25, 0.25, 0.4237], ["Se", "2a", 0.25, 0.25, 0.8339]], "relaxed_in": "r²SCAN", "starting_structure": "a calculated one from the Alexandria database"}, "values": {"host_band_gap_eV": 3.57, "stable_charges": [1, 0], "transition_levels": [{"charges": "+1/0", "above_valence_band_eV": 3.55, "below_conduction_band_eV": 0.02, "kind": "shallow donor"}], "formation_energy_with_fermi_level_at_valence_band_top_eV": {"+1": -1.73, "0": 1.82, "-1": 6.09}, "formation_energy_with_fermi_level_in_mid_gap_eV": 0.05, "growth_for_these_energies": {"favours_the_defect": "most", "chemical_potentials_from_elements_at_0_K_eV": {"F": -5.75, "O": -5.95}, "in_equilibrium_with": ["the phases into which the crystal would decompose, in its place", "elemental Mg", "solid MgO from the Materials Project", "solid MgF₂ from the Materials Project"]}}, "ground_state": {"method": "r²SCAN", "program": "our DFT code", "energy_above_hull_meV_per_atom": 71, "magnetic_order": "none"}, "notes_on_the_results": {"notes": ["The formation energies and levels are from single points in our DFT code with r²SCAN, at the same k-point, on the structures that VASP relaxed: the perfect cell's and the defect's at charges of +1, 0 and −1. The elements' energies are our DFT code's too, as the chemical potentials are. The structures, the spins, the orbitals that decide which states count and the band masses are VASP's. So are r²SCAN's own gap and band edges above.", "The level (+1/0) is shallow: no deeper state of its electron was found by a search that began in PBEsol, and a hydrogen-like model with a calculated band mass of 0.26 free-electron masses binds it by roughly 0.018 eV. No negative state was found to be stable in the gap (though the crossing (+1/−1) lies only 0.34 eV inside the conduction band).", "At a charge of +1, it has 5 Mg at 2.08 to 2.34 Å, where O had 5 Mg at 2.04 to 2.09 Å.", "At a charge of −1 it or the atoms near it can rearrange, but the best such structure that was found misses being stable by 0.70 eV where it comes nearest: it has 4 Mg at 1.99 to 2.09 Å, where O had 5 Mg at 2.04 to 2.09 Å (of which 1 Mg is now 3.13 Å away), and lies 1.0 Å off the site.", "These energies put the crystal 71 meV per atom above its competing phases of other formulas, so it is taken as level with them, which narrows the chemical potentials' range or fixes them.", "F₂ and O₂ are taken as no richer than at 1000 K and 1 bar, and all else is at 0 K. With the Fermi level less than 1.73 eV above the valence-band top its energy is below zero, so it would form until it had pushed the Fermi level back. No growth is in equilibrium with so unstable a crystal. Its own atoms' chemical potentials are on average 0.07 eV higher than those that are used, and one element's may be many times that, which would shift the formation energies, but not the levels.", "Only the nearest neighbours are listed, so longer bonds may be left out. HSE06 often makes so wide a gap too narrow, by a few tenths of an eV or, in the widest, by over 2 eV, so levels may lie further from one edge or both than is given, and one just inside the true gap may be missed. The edges' error also passes into the formation energies of charged states, and of those with a shallow or localised carrier."]}, "run_times": {"this_property": ["Our DFT code, r²SCAN single point (8 atoms, 72 k-points): 5 s on 4 vCPUs (Intel Xeon 6975P-C).", "Our DFT code, HSE06 single point with band energies (8 atoms, 75 k-points, bands at 3 k-points): 28 s on 16 vCPUs (Intel Xeon).", "Our DFT code, r²SCAN single point with band energies (8 atoms, 160 k-points, bands at 4 k-points): 5 s on 4 vCPUs (AMD EPYC 9R45).", "Our DFT code, r²SCAN DFPT Γ-point phonons, permittivity and Born charges with their ground state (8 atoms, 72 k-points, 500-point k-mesh for the density and further k-points of its own for the field's response): 26 s on 16 vCPUs (AMD EPYC).", "pydefect, finite-size charge corrections, 13 runs: 1 to 3 s each on 4 vCPUs (AMD EPYC), summing to 34 s.", "Our DFT code, r²SCAN single point, 4 runs (64 atoms, 1 k-point): from 13 s (charged cell) to 48 s on 4 vCPUs (Intel Xeon), summing to 1.7 min.", "Its runs, timed or not, include those on the perfect crystal, and any on an element, but not those behind its hull of competing phases."]}}